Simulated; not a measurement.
{"film": "amorphous In–Ga–Zn oxide (In:Ga:Zn = 2:1:1)", "defect": "an oxygen vacancy", "method": "Plane-wave PAW DFT in VASP 6.6.1, with the potentials In_d, Ga_d_GW, Zn, O and H, at 450 eV, in a periodic amorphous cell of about 72 metal atoms, made self-consistent at the one k-point (¼, ¼, ¼). Each run begins with a rough one in PBEsol, which in a charged cell gives a BRMIX warning, as it starts from neutral atoms. Every run is a single point at a structure that r²SCAN relaxed in our DFT code, in a cell that a learned potential had quenched. A defect's structure is a minimum from a search about one site. It needn't be the lowest there, nor its charge the stable one. The cell has one defect for about 100 O, and a uniform background cancels any charge. Its O are matched to the perfect film's by the least movement, which also names any vacant site, and a distance from the defect is from the nearest of that site and its H. r²SCAN and LAK are meta-GGAs, and HSE06 is a screened hybrid. A shift is a core electron's binding energy, as XPS sees it, less its element's mean in the perfect cell. An initial-state shift has no hole, and is that of the depth of r²SCAN's 1s level, for the metals too. A shift with the hole comes from the cost in total energy of taking an electron from one atom's O 1s, In 3d, Ga 2p or Zn 2p shell and out of the cell, while the valence electrons relax, without spin, and the atoms and the other core electrons are held. That cost less the 1s level's depth is set against its mean over eight O, or two atoms of that metal, drawn at random from the perfect cell, and the difference is added to the initial-state shift. A defect's cell is aligned with the perfect one on the levels of the half of the atoms that lie furthest from the defect. The atoms described are any hydroxyl's O, the nearest metal to any H on metal and, where electrons are trapped, the nearby metal or pair of metals whose spheres gain most s electrons in r²SCAN. Beside an H, those must also match the metals that hold the electrons in our DFT code. If that leaves no O or no metal, the most changed one is added, which is that within 4 Å whose 1s level the defect moves most, up or down. In, Ga and Zn count as bonded to O within 2.65, 2.35 and 2.5 Å, and to H within 2.45, 2.2 and 2.25, and H to O within 1.3.", "film's_making": "The film is modelled by 8 cubic, periodic and stoichiometric cells of 171 atoms, with no surface and no hydrogen of their own. A learned potential cooled each from a melt, at 10 K/ps from 1,900 to 700 K, at no pressure. r²SCAN relaxed the cells to zero pressure, though a cube keeps a shear stress of about 1 GPa, and aged them: it put a vacancy (neutral, and +2) or a proton at each O, or a hydride beside each metal atom, relaxed, undid that and relaxed again, and kept any form that was over 0.04 eV lower with no O–O or metal–metal bond. A wider search can still find lower ones. A sputtered or ALD film isn't made so, and its structure may differ.", "known_errors": "An initial-state shift can have the wrong sign beside a defect: in our first 450 or so defects, r²SCAN's hole added 0.4 to 1.0 eV at a hydroxyl, and took 0.3 to 1.0 eV from a metal with trapped electrons, 0.2 ± 0.1 from a hydride's metal and 0.1 ± 0.2 from an O beside a vacancy. Beside a charged defect that was alone, with no free carriers, the shifts would be roughly 0.2 eV higher for each positive charge and lower for each negative one, which can be 100% of them, and that isn't added. The few drawn atoms leave the zero of the shifts with a hole unsure by about 0.04 eV, or 8% of a shift of 0.5 eV. In five defects' cells, a cutoff of 600 eV or four k-points moved r²SCAN's shifts by at most 0.01 eV, or 2% of their mean size. Between gases, such shifts were within about 5% of those of PySCF with all electrons, though each metal had only two or three gases. No larger cell was tried, and no second code has repeated a film.", "lab_check": "Against hydroxyls' measured O 1s shifts in eight crystalline hydroxides and oxyhydroxides, r²SCAN's were 14% (0.16 eV) off on average, mostly too small, which passes our bar of 25%. LAK's and HSE06's were 12% off. In amorphous InGaZnO₄, ZnGa₂O₄ and ZnAl₂O₄, seven separations of O 1s from a metal's line, less the same in that metal's own oxide, were 92% (0.23 eV) off in r²SCAN, which misses that bar, though the sources themselves scatter by 0.1 to 0.3 eV. The shifts of metal–metal bonds in GaSe and InSe had the right sign and were 33% too small, but are too few for a test. No shift at a vacancy or a hydride was checked.", "series": "XPS shifts: oxygen vacancies in amorphous In–Ga–Zn oxide (In:Ga:Zn = 2:1:1)", "cell": {"name": "cell 6, site 99", "atoms_with_no_defect": "In36 Ga18 Zn18 O99", "side_Å": 13.0, "film's_density_g/cm³": 6.1}, "charge": "0", "metals_about_the_vacant_site_in_the_perfect_film": "In2Ga", "atoms_within_4_Å_of_the_defect_or_described_below,_by_their_numbers_in_this_cell,_xyz_in_Å": "the vacant site: 0.00 0.00 0.00; Ga 36: -1.12 1.19 -0.07; In 33: 1.63 0.31 -0.26; In 8: -1.06 -1.45 -1.34; O 153: -2.29 0.23 -1.21; O 144: -1.98 1.46 1.51; O 122: -0.62 2.83 -0.77; O 117: -0.17 -0.13 -3.02; O 124: 0.77 -2.53 -1.68; O 163: 2.83 -1.54 -0.41; O 155: -1.28 -1.51 2.84; O 83: 3.28 0.42 1.10; O 94: 2.29 2.59 -0.54; O 95: 2.61 0.52 -2.27; O 105: -2.46 -2.78 -0.43; O 160: 1.87 -1.44 2.92; Zn 58: 0.90 3.71 0.26; In 21: 1.79 -1.20 -3.24; Ga 51: 2.14 -3.24 -0.31", "atoms": [{"line": "O 1s of atom 153", "is": "the most changed O within 4 Å", "neighbours_(and_how_many_O_each_metal_has)": "Ga at 1.89 Å (3 O), Zn at 1.98 Å (4 O), In at 2.09 Å (5 O)", "from_the_defect_Å": 2.6, "in_the_perfect_film": "Ga at 1.86 Å (4 O), Zn at 1.92 Å (4 O), In at 2.14 Å (6 O)", "moved_from_there_Å": 0.13, "initial-state_shift_in_r²SCAN_eV": 0.28, "of_which_the_change_from_the_perfect_film_eV": 0.41, "shift_with_the_hole_eV": {"r²SCAN": 0.05, "LAK": 0.04, "HSE06": 0.04}}, {"line": "In 3d of atom 33", "is": "a metal with a share of the trapped electrons", "neighbours": "O at 2.14, 2.21, 2.25 and 2.40 Å; nearest metal Ga at 2.89 Å", "from_the_defect_Å": 1.68, "in_the_perfect_film": "O at 2.05, 2.07, 2.14, 2.14 and 2.26 Å; nearest metal Ga at 3.17 Å", "moved_from_there_Å": 0.37, "s_electrons_gained_in_r²SCAN": 0.12, "initial-state_shift_in_r²SCAN_eV": 0.62, "of_which_the_change_from_the_perfect_film_eV": 0.62, "shift_with_the_hole_eV": {"r²SCAN": 0.06, "LAK": 0.11, "HSE06": 0.04}}, {"line": "Ga 2p of atom 36", "is": "a metal with a share of the trapped electrons", "neighbours": "O at 1.82, 1.85 and 1.89 Å; nearest metal In at 2.89 Å", "from_the_defect_Å": 1.63, "in_the_perfect_film": "O at 1.81, 1.85, 1.86 and 1.87 Å; nearest metal In at 2.92 Å", "moved_from_there_Å": 0.28, "s_electrons_gained_in_r²SCAN": 0.05, "initial-state_shift_in_r²SCAN_eV": 0.43, "of_which_the_change_from_the_perfect_film_eV": 0.59, "shift_with_the_hole_eV": {"r²SCAN": -0.02, "LAK": -0.07, "HSE06": 0.0}}], "other_atoms_within_4_Å": {"columns": "the atom (and its neighbours), its distance from the defect in Å, its initial-state shift in r²SCAN, and the change in that from the perfect film, in eV", "rows": ["In 8 (5 O, was 6 O) 2.24 0.60 0.50", "O 144 (InGaZn) 2.88 -0.01 0.09", "O 122 (Ga2Zn) 3.00 0.31 -0.04", "O 117 (In3Ga) 3.03 0.26 0.09", "O 124 (In3Ga) 3.13 0.51 0.12", "O 163 (InGa2) 3.25 -0.34 -0.02", "O 155 (In2Ga) 3.46 0.04 -0.05", "O 83 (In3Ga) 3.49 -0.10 0.25", "O 94 (In3Zn) 3.50 0.18 -0.06", "O 95 (In3Zn) 3.50 0.10 -0.16", "O 105 (InZn3) 3.74 0.06 0.10", "O 160 (In2Ga) 3.75 -0.29 -0.18", "Zn 58 (4 O) 3.83 0.10 -0.03", "In 21 (6 O) 3.89 0.26 0.06", "Ga 51 (5 O, was 4 O) 3.90 -0.07 0.04"]}, "initial-state_shifts_in_r²SCAN_of_the_cell's_98_O": {"mean_change_from_the_perfect_film_of_the_12_within_4_Å_eV": 0.05, "greatest_eV": {"here": 0.88, "at_the_same_sites_in_the_perfect_film": 0.85}, "number_over_+0.8_eV": {"here": 1, "at_the_same_sites_in_the_perfect_film": 1}}, "mean_seconds_for_one_hole_on_16_vCPUs,_with_the_last_two_starting_from_r²SCAN's_orbitals": {"the start in PBEsol": 227, "r²SCAN": 342, "LAK": 540, "HSE06": 2365}, "run_times": ["r²SCAN ground state, with core levels and field gradients, in VASP, 2 runs (170 to 171 atoms): 618 to 719 s each on 16 vCPUs (AMD EPYC, Intel Xeon).", "single points with a core hole in r²SCAN, then LAK, then HSE06, in VASP, 3 runs (170 atoms): 2,936 to 3,971 s each on 16 vCPUs (AMD EPYC, Intel Xeon).", "LAK ground state, with core levels and field gradients, in VASP (170 atoms): 473 s on 16 vCPUs (Intel Xeon).", "HSE06 ground state, with core levels and field gradients, in VASP (170 atoms): 2,895 s on 16 vCPUs (Intel Xeon)."]}